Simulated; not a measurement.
{"series": "H₂S splitting across the bonds of organosilicate glass (SiCOH) with one methyl group to three Si", "what_changes": "the bond", "about": "These values are gathered from the members' own records, and the series may have further members that aren't given here. A pair of members is compared in the methods that have both. The methods disagree on it if two put it in opposite orders, each by more than any stated margin, and it's otherwise too close to tell if one is within that margin. Signs are counted likewise. A percentage is null where the mean size is within the margin. Agreement between methods doesn't show that they're right.", "quantities": [{"quantity": "the lowest top over the free gas, in eV", "methods_and_checks": ["Plane-wave PAW DFT in VASP 6.6.1, at Γ, in periodic amorphous cells with no surface, which a learned potential quenched or annealed and DFT relaxed. The learned potential PET-MAD searched the bonds, and r²SCAN+rVV10 repeated a few. The other methods are single points at its structures. A molecule H–Y splits across a bond M–X, to give M–Y and X–H. It reacts, with no second one to help it, and energies have no zero-point term. A top is a path's highest saddle, and its barrier counts from the lowest minimum found before it, inside the film. A lowest value is among the few bonds that DFT repeated, and a typical one is a mean over about three near the potential's median. Energies over the free gas include the strain of making room in a cell of fixed volume, which a surface would spare, and which can outweigh the bonds' own energies in a dense film or for a large molecule. At a metal, Y usually ends among several cations, of which M is only one and needn't be the nearest, so a film's different bonds can give much the same products. In a silicate X may have no second Si, so that the reaction there cuts no bridge between two Si. These reactions missed our thin check against measurements: the lowest energies of reaction were about 1.1 eV (530%) too low, the measured ones lay between our lowest and typical ones, and one of three orders was wrong. In small molecules all four functionals put such tops about 0.2 eV (15%) under CCSD(T)'s, so their agreement doesn't bound the error. A typical value is also unsure by about 0.2 eV (11 to 27%), from the choice of bonds. In films with a metal, a harder search moved values by up to 0.4 eV (about half their size), and a large molecule's typical ones by far more."], "members": [{"member": "Si–CH₃", "r²SCAN+rVV10": 1.98, "r²SCAN": 2.24, "rev-vdW-DF2": 1.9, "PBE0-D3(BJ)": 2.02}, {"member": "Si–O", "r²SCAN+rVV10": 1.15, "r²SCAN": 1.43, "rev-vdW-DF2": 1.11, "PBE0-D3(BJ)": 1.12}], "agreement": {"margin": 0.1, "all methods": {"on_each_member's_sign": {"agree": 2, "disagree": 0}, "on_each_pair's_order": {"agree": 1, "disagree": 0}}, "r²SCAN against r²SCAN+rVV10": {"on_each_member's_sign": {"agree": 2, "disagree": 0}, "on_each_pair's_order": {"agree": 1, "disagree": 0}, "mean_difference": 0.27, "mean_absolute_difference_as_percent_of_the_mean_size": 17.3, "mean_absolute_difference_in_changes_between_members_as_percent_of_their_mean_size": 2.4}, "rev-vdW-DF2 against r²SCAN+rVV10": {"on_each_member's_sign": {"agree": 2, "disagree": 0}, "on_each_pair's_order": {"agree": 1, "disagree": 0}, "mean_difference": -0.06, "mean_absolute_difference_as_percent_of_the_mean_size": 3.8, "mean_absolute_difference_in_changes_between_members_as_percent_of_their_mean_size": 4.8}, "PBE0-D3(BJ) against r²SCAN+rVV10": {"on_each_member's_sign": {"agree": 2, "disagree": 0}, "on_each_pair's_order": {"agree": 1, "disagree": 0}, "mean_difference": 0.005, "mean_absolute_difference_as_percent_of_the_mean_size": 2.2, "mean_absolute_difference_in_changes_between_members_as_percent_of_their_mean_size": 8.4}}}, {"quantity": "the barrier at the bond with the lowest top, in eV", "methods_and_checks": ["Plane-wave PAW DFT in VASP 6.6.1, at Γ, in periodic amorphous cells with no surface, which a learned potential quenched or annealed and DFT relaxed. The learned potential PET-MAD searched the bonds, and r²SCAN+rVV10 repeated a few. The other methods are single points at its structures. A molecule H–Y splits across a bond M–X, to give M–Y and X–H. It reacts, with no second one to help it, and energies have no zero-point term. A top is a path's highest saddle, and its barrier counts from the lowest minimum found before it, inside the film. A lowest value is among the few bonds that DFT repeated, and a typical one is a mean over about three near the potential's median. Energies over the free gas include the strain of making room in a cell of fixed volume, which a surface would spare, and which can outweigh the bonds' own energies in a dense film or for a large molecule. At a metal, Y usually ends among several cations, of which M is only one and needn't be the nearest, so a film's different bonds can give much the same products. In a silicate X may have no second Si, so that the reaction there cuts no bridge between two Si. These reactions missed our thin check against measurements: the lowest energies of reaction were about 1.1 eV (530%) too low, the measured ones lay between our lowest and typical ones, and one of three orders was wrong. In small molecules all four functionals put such tops about 0.2 eV (15%) under CCSD(T)'s, so their agreement doesn't bound the error. A typical value is also unsure by about 0.2 eV (11 to 27%), from the choice of bonds. In films with a metal, a harder search moved values by up to 0.4 eV (about half their size), and a large molecule's typical ones by far more."], "members": [{"member": "Si–CH₃", "r²SCAN+rVV10": 2.42, "r²SCAN": 2.45, "rev-vdW-DF2": 2.37, "PBE0-D3(BJ)": 2.5}, {"member": "Si–O", "r²SCAN+rVV10": 1.58, "r²SCAN": 1.65, "rev-vdW-DF2": 1.58, "PBE0-D3(BJ)": 1.6}], "agreement": {"margin": 0.1, "all methods": {"on_each_member's_sign": {"agree": 2, "disagree": 0}, "on_each_pair's_order": {"agree": 1, "disagree": 0}}, "r²SCAN against r²SCAN+rVV10": {"on_each_member's_sign": {"agree": 2, "disagree": 0}, "on_each_pair's_order": {"agree": 1, "disagree": 0}, "mean_difference": 0.05, "mean_absolute_difference_as_percent_of_the_mean_size": 2.5, "mean_absolute_difference_in_changes_between_members_as_percent_of_their_mean_size": 4.8}, "rev-vdW-DF2 against r²SCAN+rVV10": {"on_each_member's_sign": {"agree": 2, "disagree": 0}, "on_each_pair's_order": {"agree": 1, "disagree": 0}, "mean_difference": -0.025, "mean_absolute_difference_as_percent_of_the_mean_size": 1.2, "mean_absolute_difference_in_changes_between_members_as_percent_of_their_mean_size": 6.0}, "PBE0-D3(BJ) against r²SCAN+rVV10": {"on_each_member's_sign": {"agree": 2, "disagree": 0}, "on_each_pair's_order": {"agree": 1, "disagree": 0}, "mean_difference": 0.05, "mean_absolute_difference_as_percent_of_the_mean_size": 2.5, "mean_absolute_difference_in_changes_between_members_as_percent_of_their_mean_size": 7.1}}}, {"quantity": "the lowest energy of reaction, in eV", "methods_and_checks": ["Plane-wave PAW DFT in VASP 6.6.1, at Γ, in periodic amorphous cells with no surface, which a learned potential quenched or annealed and DFT relaxed. The learned potential PET-MAD searched the bonds, and r²SCAN+rVV10 repeated a few. The other methods are single points at its structures. A molecule H–Y splits across a bond M–X, to give M–Y and X–H. It reacts, with no second one to help it, and energies have no zero-point term. A top is a path's highest saddle, and its barrier counts from the lowest minimum found before it, inside the film. A lowest value is among the few bonds that DFT repeated, and a typical one is a mean over about three near the potential's median. Energies over the free gas include the strain of making room in a cell of fixed volume, which a surface would spare, and which can outweigh the bonds' own energies in a dense film or for a large molecule. At a metal, Y usually ends among several cations, of which M is only one and needn't be the nearest, so a film's different bonds can give much the same products. In a silicate X may have no second Si, so that the reaction there cuts no bridge between two Si. These reactions missed our thin check against measurements: the lowest energies of reaction were about 1.1 eV (530%) too low, the measured ones lay between our lowest and typical ones, and one of three orders was wrong. In small molecules all four functionals put such tops about 0.2 eV (15%) under CCSD(T)'s, so their agreement doesn't bound the error. A typical value is also unsure by about 0.2 eV (11 to 27%), from the choice of bonds. In films with a metal, a harder search moved values by up to 0.4 eV (about half their size), and a large molecule's typical ones by far more."], "members": [{"member": "Si–CH₃", "r²SCAN+rVV10": -0.68, "r²SCAN": -0.64, "rev-vdW-DF2": -0.64, "PBE0-D3(BJ)": -0.7}, {"member": "Si–O", "r²SCAN+rVV10": -0.02, "r²SCAN": 0.19, "rev-vdW-DF2": -0.05, "PBE0-D3(BJ)": -0.14}], "agreement": {"margin": 0.1, "all methods": {"on_each_member's_sign": {"agree": 1, "disagree": 1}, "on_each_pair's_order": {"agree": 1, "disagree": 0}}, "r²SCAN against r²SCAN+rVV10": {"on_each_member's_sign": {"agree": 1, "disagree": 0, "too_close_to_tell": 1}, "on_each_pair's_order": {"agree": 1, "disagree": 0}, "mean_difference": 0.125, "mean_absolute_difference_as_percent_of_the_mean_size": 35.7, "mean_absolute_difference_in_changes_between_members_as_percent_of_their_mean_size": 25.8}, "rev-vdW-DF2 against r²SCAN+rVV10": {"on_each_member's_sign": {"agree": 1, "disagree": 0, "too_close_to_tell": 1}, "on_each_pair's_order": {"agree": 1, "disagree": 0}, "mean_difference": 0.005, "mean_absolute_difference_as_percent_of_the_mean_size": 10.0, "mean_absolute_difference_in_changes_between_members_as_percent_of_their_mean_size": 10.6}, "PBE0-D3(BJ) against r²SCAN+rVV10": {"on_each_member's_sign": {"agree": 1, "disagree": 0, "too_close_to_tell": 1}, "on_each_pair's_order": {"agree": 1, "disagree": 0}, "mean_difference": -0.07, "mean_absolute_difference_as_percent_of_the_mean_size": 20.0, "mean_absolute_difference_in_changes_between_members_as_percent_of_their_mean_size": 15.2}}}, {"quantity": "a typical top over the free gas, in eV", "methods_and_checks": ["Plane-wave PAW DFT in VASP 6.6.1, at Γ, in periodic amorphous cells with no surface, which a learned potential quenched or annealed and DFT relaxed. The learned potential PET-MAD searched the bonds, and r²SCAN+rVV10 repeated a few. The other methods are single points at its structures. A molecule H–Y splits across a bond M–X, to give M–Y and X–H. It reacts, with no second one to help it, and energies have no zero-point term. A top is a path's highest saddle, and its barrier counts from the lowest minimum found before it, inside the film. A lowest value is among the few bonds that DFT repeated, and a typical one is a mean over about three near the potential's median. Energies over the free gas include the strain of making room in a cell of fixed volume, which a surface would spare, and which can outweigh the bonds' own energies in a dense film or for a large molecule. At a metal, Y usually ends among several cations, of which M is only one and needn't be the nearest, so a film's different bonds can give much the same products. In a silicate X may have no second Si, so that the reaction there cuts no bridge between two Si. These reactions missed our thin check against measurements: the lowest energies of reaction were about 1.1 eV (530%) too low, the measured ones lay between our lowest and typical ones, and one of three orders was wrong. In small molecules all four functionals put such tops about 0.2 eV (15%) under CCSD(T)'s, so their agreement doesn't bound the error. A typical value is also unsure by about 0.2 eV (11 to 27%), from the choice of bonds. In films with a metal, a harder search moved values by up to 0.4 eV (about half their size), and a large molecule's typical ones by far more."], "members": [{"member": "Si–CH₃", "note": "It's over 3 bonds. A doubt at one of them: At the top, the reacting atoms have a second imaginary vibration, of 255 cm⁻¹, so a lower structure may lie near.", "r²SCAN+rVV10": 2.34, "r²SCAN": 2.62, "rev-vdW-DF2": 2.37, "PBE0-D3(BJ)": 2.38}, {"member": "Si–O", "note": "It's over 3 bonds. M and X stay bonded at 1 of them.", "r²SCAN+rVV10": 2.04, "r²SCAN": 2.36, "rev-vdW-DF2": 1.96, "PBE0-D3(BJ)": 2.04}], "agreement": {"margin": 0.1, "all methods": {"on_each_member's_sign": {"agree": 2, "disagree": 0}, "on_each_pair's_order": {"agree": 1, "disagree": 0}}, "r²SCAN against r²SCAN+rVV10": {"on_each_member's_sign": {"agree": 2, "disagree": 0}, "on_each_pair's_order": {"agree": 1, "disagree": 0}, "mean_difference": 0.3, "mean_absolute_difference_as_percent_of_the_mean_size": 13.7, "mean_absolute_difference_in_changes_between_members_as_percent_of_their_mean_size": 13.3}, "rev-vdW-DF2 against r²SCAN+rVV10": {"on_each_member's_sign": {"agree": 2, "disagree": 0}, "on_each_pair's_order": {"agree": 1, "disagree": 0}, "mean_difference": -0.025, "mean_absolute_difference_as_percent_of_the_mean_size": 2.5, "mean_absolute_difference_in_changes_between_members_as_percent_of_their_mean_size": 36.7}, "PBE0-D3(BJ) against r²SCAN+rVV10": {"on_each_member's_sign": {"agree": 2, "disagree": 0}, "on_each_pair's_order": {"agree": 1, "disagree": 0}, "mean_difference": 0.02, "mean_absolute_difference_as_percent_of_the_mean_size": 0.9, "mean_absolute_difference_in_changes_between_members_as_percent_of_their_mean_size": 13.3}}}, {"quantity": "a typical barrier, in eV", "methods_and_checks": ["Plane-wave PAW DFT in VASP 6.6.1, at Γ, in periodic amorphous cells with no surface, which a learned potential quenched or annealed and DFT relaxed. The learned potential PET-MAD searched the bonds, and r²SCAN+rVV10 repeated a few. The other methods are single points at its structures. A molecule H–Y splits across a bond M–X, to give M–Y and X–H. It reacts, with no second one to help it, and energies have no zero-point term. A top is a path's highest saddle, and its barrier counts from the lowest minimum found before it, inside the film. A lowest value is among the few bonds that DFT repeated, and a typical one is a mean over about three near the potential's median. Energies over the free gas include the strain of making room in a cell of fixed volume, which a surface would spare, and which can outweigh the bonds' own energies in a dense film or for a large molecule. At a metal, Y usually ends among several cations, of which M is only one and needn't be the nearest, so a film's different bonds can give much the same products. In a silicate X may have no second Si, so that the reaction there cuts no bridge between two Si. These reactions missed our thin check against measurements: the lowest energies of reaction were about 1.1 eV (530%) too low, the measured ones lay between our lowest and typical ones, and one of three orders was wrong. In small molecules all four functionals put such tops about 0.2 eV (15%) under CCSD(T)'s, so their agreement doesn't bound the error. A typical value is also unsure by about 0.2 eV (11 to 27%), from the choice of bonds. In films with a metal, a harder search moved values by up to 0.4 eV (about half their size), and a large molecule's typical ones by far more."], "members": [{"member": "Si–CH₃", "note": "It's over 3 bonds. A doubt at one of them: At the top, the reacting atoms have a second imaginary vibration, of 255 cm⁻¹, so a lower structure may lie near.", "r²SCAN+rVV10": 2.74, "r²SCAN": 2.78, "rev-vdW-DF2": 2.77, "PBE0-D3(BJ)": 2.81}, {"member": "Si–O", "note": "It's over 3 bonds. M and X stay bonded at 1 of them.", "r²SCAN+rVV10": 2.33, "r²SCAN": 2.38, "rev-vdW-DF2": 2.19, "PBE0-D3(BJ)": 2.34}], "agreement": {"margin": 0.1, "all methods": {"on_each_member's_sign": {"agree": 2, "disagree": 0}, "on_each_pair's_order": {"agree": 1, "disagree": 0}}, "r²SCAN against r²SCAN+rVV10": {"on_each_member's_sign": {"agree": 2, "disagree": 0}, "on_each_pair's_order": {"agree": 1, "disagree": 0}, "mean_difference": 0.045, "mean_absolute_difference_as_percent_of_the_mean_size": 1.8, "mean_absolute_difference_in_changes_between_members_as_percent_of_their_mean_size": 2.4}, "rev-vdW-DF2 against r²SCAN+rVV10": {"on_each_member's_sign": {"agree": 2, "disagree": 0}, "on_each_pair's_order": {"agree": 1, "disagree": 0}, "mean_difference": -0.055, "mean_absolute_difference_as_percent_of_the_mean_size": 3.4, "mean_absolute_difference_in_changes_between_members_as_percent_of_their_mean_size": 41.5}, "PBE0-D3(BJ) against r²SCAN+rVV10": {"on_each_member's_sign": {"agree": 2, "disagree": 0}, "on_each_pair's_order": {"agree": 1, "disagree": 0}, "mean_difference": 0.04, "mean_absolute_difference_as_percent_of_the_mean_size": 1.6, "mean_absolute_difference_in_changes_between_members_as_percent_of_their_mean_size": 14.6}}}, {"quantity": "a typical energy of reaction, in eV", "methods_and_checks": ["Plane-wave PAW DFT in VASP 6.6.1, at Γ, in periodic amorphous cells with no surface, which a learned potential quenched or annealed and DFT relaxed. The learned potential PET-MAD searched the bonds, and r²SCAN+rVV10 repeated a few. The other methods are single points at its structures. A molecule H–Y splits across a bond M–X, to give M–Y and X–H. It reacts, with no second one to help it, and energies have no zero-point term. A top is a path's highest saddle, and its barrier counts from the lowest minimum found before it, inside the film. A lowest value is among the few bonds that DFT repeated, and a typical one is a mean over about three near the potential's median. Energies over the free gas include the strain of making room in a cell of fixed volume, which a surface would spare, and which can outweigh the bonds' own energies in a dense film or for a large molecule. At a metal, Y usually ends among several cations, of which M is only one and needn't be the nearest, so a film's different bonds can give much the same products. In a silicate X may have no second Si, so that the reaction there cuts no bridge between two Si. These reactions missed our thin check against measurements: the lowest energies of reaction were about 1.1 eV (530%) too low, the measured ones lay between our lowest and typical ones, and one of three orders was wrong. In small molecules all four functionals put such tops about 0.2 eV (15%) under CCSD(T)'s, so their agreement doesn't bound the error. A typical value is also unsure by about 0.2 eV (11 to 27%), from the choice of bonds. In films with a metal, a harder search moved values by up to 0.4 eV (about half their size), and a large molecule's typical ones by far more."], "members": [{"member": "Si–CH₃", "note": "It's over 3 bonds.", "r²SCAN+rVV10": -0.62, "r²SCAN": -0.58, "rev-vdW-DF2": -0.57, "PBE0-D3(BJ)": -0.62}, {"member": "Si–O", "note": "It's over 3 bonds. M and X stay bonded at 1 of them.", "r²SCAN+rVV10": 1.32, "r²SCAN": 1.64, "rev-vdW-DF2": 1.3, "PBE0-D3(BJ)": 1.27}], "agreement": {"margin": 0.1, "all methods": {"on_each_member's_sign": {"agree": 2, "disagree": 0}, "on_each_pair's_order": {"agree": 1, "disagree": 0}}, "r²SCAN against r²SCAN+rVV10": {"on_each_member's_sign": {"agree": 2, "disagree": 0}, "on_each_pair's_order": {"agree": 1, "disagree": 0}, "mean_difference": 0.18, "mean_absolute_difference_as_percent_of_the_mean_size": 18.6, "mean_absolute_difference_in_changes_between_members_as_percent_of_their_mean_size": 14.4}, "rev-vdW-DF2 against r²SCAN+rVV10": {"on_each_member's_sign": {"agree": 2, "disagree": 0}, "on_each_pair's_order": {"agree": 1, "disagree": 0}, "mean_difference": 0.015, "mean_absolute_difference_as_percent_of_the_mean_size": 3.6, "mean_absolute_difference_in_changes_between_members_as_percent_of_their_mean_size": 3.6}, "PBE0-D3(BJ) against r²SCAN+rVV10": {"on_each_member's_sign": {"agree": 2, "disagree": 0}, "on_each_pair's_order": {"agree": 1, "disagree": 0}, "mean_difference": -0.025, "mean_absolute_difference_as_percent_of_the_mean_size": 2.6, "mean_absolute_difference_in_changes_between_members_as_percent_of_their_mean_size": 2.6}}}]}